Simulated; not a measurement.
{"formula": "AgGaCr2O8", "space_group": "P-3", "property": "phonon spectrum", "method": {"name": "harmonic phonons by finite displacements in r²SCAN", "program": "Our DFT code for the forces and phonopy 4.13 for the interpolation, with our own scripts for the force constants and sums", "known_error": "In our tests of r²SCAN, 11 of 136 crystals with a measured structure had an imaginary mode, and in 7 crystals whose lowest mode was at 20i to 73i cm⁻¹, VASP's lay within 9 cm⁻¹ of it."}, "notes": ["The force constants are from frozen waves at 4 distinct wavevectors, on a superlattice that is at least 10 Å across.", "The LO–TO splitting is from Born charges and ε∞ found by perturbation theory in our DFT code with r²SCAN.", "The optical frequencies at Γ are without the shift of the longitudinal modes.", "The zone's boundary is listed only where a wave doubles the cell.", "The dispersion's lines are in the reciprocal axes of the conventional cell, and run from Γ up to the wave that doubles the primitive cell. A point with * is interpolated, which is least sure for the lowest branches, and can make a real mode imaginary. At ζ = 0 the longitudinal modes have their shift for that direction.", "A negative frequency is an imaginary one.", "The remaining notes are on the crystal's structure and ground state.", "The gap in r²SCAN is typically 20 to 30% too narrow, by our tests."], "caution": "Some of these results are doubtful; see the notes after them.", "values": {"has_imaginary_modes": true, "most_imaginary_frequency_cm-1": -89, "most_imaginary_at": "Γ", "highest_frequency_cm-1": 1042, "optical_frequencies_at_gamma_cm-1": [-89, -89, 45, 69, 69, 111, 111, 133, 140, 165, 165, 211, 222, 222, 284, 338, 338, 364, 364, 378, 388, 404, 404, 426, 426, 810, 810, 879, 879, 941, 973, 1008, 1030], "highest_longitudinal_frequency_at_gamma_cm-1": 1041, "frequencies_at_zone_boundary_cm-1": {"M": [-85, 45, 53, 62, 84, 115, 115, 124, 130, 140, 180, 185, 191, 225, 227, 240, 249, 278, 300, 313, 327, 349, 364, 382, 385, 417, 429, 433, 813, 876, 895, 913, 940, 1007, 1015, 1033], "A": [-67, -67, 45, 45, 47, 67, 67, 81, 109, 109, 119, 139, 139, 139, 204, 236, 236, 306, 331, 331, 369, 369, 390, 390, 396, 397, 435, 435, 811, 811, 878, 878, 961, 974, 1030, 1042], "L": [-54, 59, 67, 73, 75, 89, 108, 122, 130, 149, 176, 185, 190, 225, 228, 231, 252, 267, 300, 321, 326, 351, 354, 377, 400, 417, 421, 431, 818, 872, 910, 913, 930, 999, 1013, 1035]}, "dispersion_cm-1": {"(ζ, 0, 0)": {"ζ = 0": [-89, -89, 0, 0, 0, 45, 69, 69, 111, 133, 133, 139, 165, 165, 211, 222, 284, 285, 338, 343, 364, 364, 378, 388, 404, 404, 426, 427, 810, 810, 879, 941, 973, 1003, 1008, 1030], "ζ = 1/4*": [-84, 30, 40, 58, 68, 74, 96, 109, 116, 126, 155, 173, 176, 180, 201, 230, 272, 284, 324, 333, 351, 358, 369, 384, 392, 407, 428, 433, 811, 844, 878, 939, 950, 1007, 1015, 1029], "ζ = 1/2": [-85, 45, 53, 62, 84, 115, 115, 124, 130, 140, 180, 185, 191, 225, 227, 240, 249, 278, 300, 313, 327, 349, 364, 382, 385, 417, 429, 433, 813, 876, 895, 913, 940, 1007, 1015, 1033]}, "(ζ, ζ, 0)": {"ζ = 0": [-89, -89, 0, 0, 0, 45, 69, 69, 111, 133, 133, 139, 165, 165, 211, 222, 284, 285, 338, 343, 364, 364, 378, 388, 404, 404, 426, 427, 810, 810, 879, 941, 973, 1003, 1008, 1030], "ζ = 1/3*": [39, 61, 61, 80, 80, 106, 124, 124, 159, 166, 166, 188, 200, 204, 204, 248, 248, 255, 319, 319, 320, 346, 365, 365, 407, 410, 410, 438, 853, 853, 898, 922, 922, 1010, 1010, 1032], "ζ = 1/2": [-85, 45, 53, 62, 84, 115, 115, 124, 130, 140, 180, 185, 191, 225, 227, 240, 249, 278, 300, 313, 327, 349, 364, 382, 385, 417, 429, 433, 813, 876, 895, 913, 940, 1007, 1015, 1033]}, "(0, 0, ζ)": {"ζ = 0": [-89, -89, 0, 0, 0, 45, 69, 69, 111, 111, 137, 143, 165, 165, 211, 222, 222, 308, 338, 338, 364, 364, 388, 404, 404, 404, 426, 426, 810, 810, 879, 879, 962, 973, 1030, 1041], "ζ = 1/4*": [-80, -80, 29, 29, 45, 52, 74, 74, 105, 105, 133, 139, 154, 154, 207, 229, 229, 307, 334, 334, 367, 367, 391, 396, 396, 402, 431, 431, 810, 810, 879, 879, 961, 974, 1030, 1042], "ζ = 1/2": [-67, -67, 45, 45, 47, 67, 67, 81, 109, 109, 119, 139, 139, 139, 204, 236, 236, 306, 331, 331, 369, 369, 390, 390, 396, 397, 435, 435, 811, 811, 878, 878, 961, 974, 1030, 1042]}}, "density_of_states": {"bin_width_cm-1": 100, "percent_of_modes": [14, 22, 12, 19, 9, 0, 0, 0, 8, 7, 7], "percent_imaginary": 2.6}, "mean_frequency_cm-1": null, "zero_point_energy_meV_per_atom": null, "vibrational_entropy_J_per_K_mol_atoms": null, "isochoric_heat_capacity_J_per_K_mol_atoms": null}, "structure": {"cell": {"a": 5.405, "c": 6.358}, "sites": [["Ag", "1a", 0, 0, 0], ["Ga", "1b", 0, 0, 0.5], ["Cr", "2d", "1/3", "2/3", 0.2324], ["O", "2d", "1/3", "2/3", 0.9832], ["O", "6g", 0.1434, 0.33, 0.3134]], "relaxed_in": "r²SCAN", "starting_structure": "a calculated one from the Alexandria database"}, "ground_state": {"method": "r²SCAN", "program": "our DFT code", "energy_above_hull_meV_per_atom": 22, "magnetic_order": "none"}, "notes_on_the_results": {"notes": ["There are imaginary modes at 4 of the 4 wavevectors that were calculated. The lowest calculated mode is 89i cm⁻¹ at Γ. It has 92% of its kinetic energy on O. O moves furthest. So the crystal would distort at 0 K, unless zero-point motion prevents it. Heat can make such a structure stable, which harmonic phonons can't show.", "The sums over the modes don't count as values, since they need every mode to be real. With every imaginary mode, which is 2.6% of all, taken as a real one of the same size, the sums over the zone give a mean frequency of 383 cm⁻¹, a zero-point energy of 71.2 meV per atom, and at 298 K an entropy of 23.5 and a heat capacity of 18.5 J/(K·mol of atoms). The lowest gap in the spectrum runs from 439 to 810 cm⁻¹."]}, "run_times": {"this_property": ["Our DFT code, r²SCAN single point, 15 runs (12 atoms, 144 k-points): 22 to 59 s each on 4 vCPUs (Intel Xeon), summing to 12 min.", "Our DFT code, r²SCAN single point, 45 runs (24 atoms, 72 k-points): 8 to 33 s each on 16 vCPUs, summing to 16 min.", "Our DFT code, r²SCAN DFPT permittivity and Born charges with their ground state (12 atoms, 5×5×5 k-mesh, further k-points of its own for the field's response): 12 s on 16 vCPUs (Intel Xeon).", "phonopy, phonon spectrum and thermal properties from given force constants (12 atoms): 16 s on 4 vCPUs (Intel Xeon).", "phonopy, phonon density of states from given force constants (12 atoms): 7 s on 4 vCPUs (Intel Xeon).", "phonopy, phonon dispersion from given force constants (12 atoms): 2 s on 4 vCPUs (Intel Xeon).", "Together these used 5.1 vCPU-hours."]}}